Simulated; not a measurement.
{"formula": "Ba2Cu3O6", "space_group": "P2/m", "property": "refractive index and optical absorption", "method": {"name": "r²SCAN by independent particles, moved to HSE06's gap, without excitons, local fields, phonons or spin–orbit coupling", "program": "dft", "known_error": "We have no test on magnets, and in our tests on 54 other crystals with direct gaps over 1.2 eV, it missed the refractive index measured below the gap by 3% on average."}, "notes": ["HSE06 can hold up moments and open a false gap in a compound of more than divalent copper that is really a metal.", "The onsets share the error of HSE06's gap. In our tests on nine magnetic oxides of copper, HSE06's gap was always wider than the measured one, by 1.4 eV on average.", "Coordinates of k are in the reciprocal axes of the conventional cell.", "The remaining notes are on the crystal's structure and ground state.", "r²SCAN can choose the wrong magnetic order, or give one to a crystal that really has none."], "caution": "Some of these results are doubtful; see the notes after them.", "structure": {"cell": {"a": 8.202, "b": 7.403, "c": 12.619, "beta": 115.54}, "sites": [["Ba", "2m", 0.0965, 0, 0.2472], ["Ba", "2m", 0.4594, 0, 0.7503], ["Ba", "2n", 0.2007, 0.5, 0.7465], ["Ba", "2n", 0.2386, 0.5, 0.2492], ["Cu", "2i", 0, 0.2497, 0], ["Cu", "2k", 0, 0.2555, 0.5], ["Cu", "4o", 0.3354, 0.248, 0.5], ["Cu", "4o", 0.3337, 0.2516, 0.0003], ["O", "4o", 0.1034, 0.2695, 0.3877], ["O", "4o", 0.1002, 0.2641, 0.8886], ["O", "4o", 0.2472, 0.2548, 0.6088], ["O", "4o", 0.248, 0.2348, 0.1119], ["O", "4o", 0.4287, 0.2528, 0.8932], ["O", "4o", 0.4274, 0.2302, 0.3908]], "relaxed_in": "r²SCAN", "starting_structure": "a calculated one from the Materials Project"}, "values": {"refractive_index_at_long_wavelengths": 2.41, "electronic_permittivity": 5.96, "refractive_index_at_589_nm": 2.98, "refractive_index_at_589_nm_by_polarisation": {"nearly perpendicular to the ab plane": 2.17, "along b": 1.94, "at 8° from a": 4.85}, "birefringence_at_long_wavelengths": 1.002, "birefringence_at_589_nm": 2.91, "abbe_number": null, "onset_of_direct_absorption_at_1_per_μm_eV": 1.68, "onset_above_band_gap_eV": 0.02, "onset_of_direct_absorption_at_10_per_μm_eV": 1.86, "direct_absorption_at_589_nm_per_μm": 47, "efficiency_of_an_ideal_solar_cell_0.5_μm_thick_by_direct_absorption_percent": 28.3}, "ground_state": {"method": "r²SCAN", "program": "dft", "energy_above_hull_meV_per_atom": 0, "magnetic_order": "antiferromagnetic"}, "notes_on_the_results": {"notes": ["Every transition is moved up by 1.49 eV, which makes the least direct gap 1.68 eV, as in HSE06. That is also its band gap, to within 0.02 eV.", "The transition across r²SCAN's least direct gap, at the zone-boundary point k = (0, 0.5, 0), is weak: its Kane energy 2|p|²/m is 0.02 eV, as a mean over polarisations. No transition at that point up to 3.0 eV higher has a mean Kane energy of 1 eV.", "Some polarisation reaches 1 per μm at 1.68 eV, and at 1.78 eV all of them do, a spread of 0.10 eV. The first polarisation lies perpendicular to the ab plane and the last at 5° from a, 85° apart.", "Up to 9 eV, the mean ε₂, smoothed by 0.1 eV, has peaks of 11 at 2.0 eV, 5.3 at 4.9 eV, 2.9 at 6.7 eV and 3.4 at 7.9 eV.", "Light of 589 nm lies above the direct gap, so the index there is the real part of a complex one, which we haven't tested and which can change fast with the wavelength. The mean index doesn't rise from 656 nm to 486, where it is 4.32 and 1.37, so it has no Abbe number.", "The mean indices, the absorption, its onsets and the efficiency are from n and k averaged over the three principal polarisations, whose permittivities are the eigenvalues of the complex tensor. The electronic permittivity is the mean of those eigenvalues in the static limit, and so needn't be the mean index squared. At 589 nm the three polarisations have indices of 1.94, 2.17 and 4.85, and coefficients 4πk/λ of 17, 47 and 78 per μm. The onsets that are given for single polarisations are for linear ones, which needn't be these. Where the polarisations differ much, a real film or powder can be far from their mean, depending on its grains' size and orientation. Strong transitions at lower photon energies push at least one polarisation's ε₁ near or below zero there. Local fields and those transitions' lifetimes would move and weaken that resonance, so the values at this wavelength are only rough.", "Sunlight (AM1.5G) offers 23.7 mA/cm² above the band gap of 1.66 eV, of which a film 500 nm thick on a mirror, with no reflection at its front, absorbs 22.6. With only the radiative loss of a perfect absorber with that gap, a film's efficiency would be 28.3%. That is as uncertain as the absorption near the edge.", "The shift exceeds the gap that it corrects, so the strength of the absorption near the edge is uncertain. Where that absorption is strong, the index is uncertain too, even at long wavelengths. In a magnet one shift for all transitions is crude, and those within an ion's own shell, which colour many such crystals, are missing.", "The remaining notes are on the crystal's structure and ground state.", "The crystal's relaxation moved far from the starting structure.", "Without a U, the gap in r²SCAN of a compound with moments on an open d shell can be several times too narrow."]}, "run_times": {"this_property": ["HSE06 single point with band energies (44 atoms, 12 k-points, bands at 6 k-points, spin-polarised): 1.8 min on 32 vCPUs (AMD EPYC).", "r²SCAN single point with independent-particle optics (44 atoms, 60 k-points, 30-point k-mesh for the optics, 408 bands, k·p interpolation between the k-points, spin-polarised): 4.3 min on 16 vCPUs (AMD EPYC).", "r²SCAN single point with independent-particle optics (44 atoms, 60 k-points, 1 k-point for the optics, 91 empty bands, spin-polarised): 5.5 min on 16 vCPUs (AMD EPYC).", "Together these used 3.6 vCPU-hours."]}}